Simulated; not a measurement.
{"formula": "Y3ScO6", "space_group": "Ia-3", "property": "spin–orbit splittings at the band edges", "method": {"name": "r²SCAN with spin–orbit coupling", "program": "dft", "known_error": "In our tests on 11 semiconductors with no atom heavier than tellurium, r²SCAN's split-off energies were typically 5% under the measured ones (in Carrier and Wei, arXiv:cond-mat/0403409), while its gaps are usually too narrow, and its spin splittings have had only one test against measurement (Sakano et al., arXiv:1205.3005)."}, "notes": ["The bands, and so the gap, were made self-consistent with spin–orbit coupling, with no atom moved.", "The crystal has an inversion, which with time reversal keeps every level twofold, so no band's spins are split.", "Coordinates of k are in the reciprocal axes of the conventional cell.", "The remaining notes are on the crystal's structure and ground state.", "The gap in r²SCAN is typically 20 to 30% too narrow, by our tests."], "caution": "The crystal's structure or ground state is in some doubt; see the notes after the results.", "structure": {"cell": {"a": 10.421}, "sites": [["Y", "24d", 0.2856, 0, 0.25], ["Sc", "8a", 0, 0, 0], ["O", "48e", 0.0921, 0.1357, 0.6277]], "relaxed_in": "r²SCAN", "starting_structure": "an ordered model of a disordered alloy, made by putting other elements into a structure from the Materials Project or the Crystallography Open Database and relaxing it with the learned potential PET-OMat"}, "values": {"r²SCAN_gap_without_the_coupling_eV": 4.33, "r²SCAN_gap_with_the_coupling_eV": 4.32, "valence_top_at": "near k = (0.33, 0, 0)", "conduction_bottom_at": "Γ", "valence_spin_splitting_meV": 0, "valence_spin_splitting_coefficient_α_eV_Å": 0, "conduction_spin_splitting_meV": 0, "conduction_spin_splitting_coefficient_α_eV_Å": 0}, "ground_state": {"method": "r²SCAN", "program": "dft", "energy_above_hull_meV_per_atom": 29, "magnetic_order": "none"}, "notes_on_the_results": {"notes": ["Without the coupling, neither edge is a threefold level that lies clear of the other bands, so no split-off energy is given.", "The remaining notes are on the crystal's structure and ground state.", "The crystal lies 29 meV per atom above another structure of this formula, one built by analogy with a form of Ho₃ScO₆, in space group R-3."]}, "run_times": {"this_property": ["r²SCAN+SOC single point with band energies (40 atoms, 3×3×3 k-mesh, with a search for the band edges over many further k-points): 25 s on 16 vCPUs (AMD EPYC)."]}}